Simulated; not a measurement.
{"formula": "RbUOSe2", "space_group": "P2_1/m", "property": "magnetic ground state among collinear orders", "method": {"name": "r²SCAN+rVV10", "program": "dft", "known_error": "On compounds of Ce, Yb and the actinides in our tests, it told rightly whether a magnet has a net moment or is an antiferromagnet in 29 of 41, and gave moments to 30 of 43 that have no magnetic order. Its competing phases and elements may have used any of our builds. Put on one zero, their energies agreed within 0.13 meV per atom in nine of ten, but about one magnetic run in fifty ended in another state."}, "notes": ["The moments are spins alone, and a site's is that within a sphere whose radius is about 0.4 of its atom's shortest bond.", "A label such as Se2 counts that element's sites, in the structure's order.", "The values with spin–orbit coupling rest on a further run, with no atom moved and the spins started along c. All the others leave it out. A small change in an actinide's spin doesn't show that the coupling matters little.", "A partly filled 5f shell has several states in r²SCAN, and a calculation can end in one that is up to 0.1 eV per atom above the lowest, with another gap and another ranking of the magnetic orders.", "The moments on uranium are the spins alone, without the orbital moment, which opposes the spin and is usually as large or larger. The real moments on uranium, and their order, may be quite different, or they may vanish.", "r²SCAN puts the filled 5f levels of uranium too high and the empty ones too low, so the real gap may be much wider than r²SCAN's.", "With spin–orbit coupling a gap in r²SCAN+rVV10 is usually too narrow, so it needn't be nearer the real one than the gap without."], "caution": "Some of these results are doubtful; see the notes after them.", "values": {"magnetic_order": "antiferromagnetic", "kind_of_order_is_decided_in_this_method": true, "net_moment_μB_per_formula_unit": 0.0, "site_moments_μB": {"U": [0.84, -0.84], "O": [0.06, -0.06], "Se2": [0.04, -0.04]}, "with_spin_orbit": {"sizes_of_spin_moments_μB": {"U": 0.76}}, "without_it_on_the_same_k_points": {"sizes_of_spin_moments_μB": {"U": 0.84}}, "list_of_orders": [{"order": "the ground state's order (spins opposed in all of the U–U pairs at 4.25 Å, half at 4.29 Å, half at 6.74 Å and half at 6.89 Å)", "energy_meV_per_magnetic_atom": -4.2}, {"order": "spins opposed in none of the U–U pairs at 4.25 Å, all at 4.29 Å, all at 6.74 Å and all at 6.89 Å", "energy_meV_per_magnetic_atom": -1.1}, {"order": "spins opposed in none of the U–U pairs at 4.25 Å, all at 4.29 Å, none at 6.74 Å and none at 6.89 Å", "energy_meV_per_magnetic_atom": -1.0}, {"order": "spins opposed in none of the U–U pairs at 4.25 Å, all at 4.29 Å, all at 6.74 Å and none at 6.89 Å", "energy_meV_per_magnetic_atom": -0.9}, {"order": "parallel spins", "energy_meV_per_magnetic_atom": 0}]}, "structure": {"cell": {"a": 7.642, "b": 4.255, "c": 9.183, "beta": 105.4}, "sites": [["Rb", "2e", 0.1843, 0.25, 0.316], ["U", "2e", 0.3095, 0.25, 0.8244], ["O", "2e", 0.0609, 0.25, 0.7656], ["Se", "2e", 0.6605, 0.25, 0.3651], ["Se", "2e", 0.6918, 0.25, 0.9601]], "relaxed_in": "r²SCAN+rVV10", "starting_structure": "a calculated one from the Alexandria database"}, "ground_state": {"method": "r²SCAN+rVV10", "program": "dft", "energy_above_hull_meV_per_atom": 70}, "notes_on_the_results": {"notes": ["By their coarse meshes of k-points, the list's energies can be several meV off.", "Spins are opposed in all of the U–U pairs at 4.25 Å and in half at 4.29 Å. The spins form (010) layers 2.1 Å apart, two up and two down.", "This is the lowest state found from ten collinear starts. The list's distances and energies, per U, are from rougher runs with fewer k-points, on the structure relaxed from parallel spins. With the full k-points, and relaxed only where that promised a gain, this state lies 4.2 meV per U below parallel spins. Relaxing this order promised next to no gain, so its structure is the one to which the parallel start relaxed. The list leaves out further states, from −0.9 up."]}}